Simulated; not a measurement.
{"formula": "EuBr2·H2O", "space_group": "Pnma", "property": "relaxed structure and formation energy", "method": {"name": "r²SCAN", "program": "dft", "known_error": "On oxides and halides in our tests, it missed measured formation enthalpies by 0.07 eV per atom and volumes by 1% on average. Its competing phases and elements may have used any of our builds. Put on one zero, their energies agreed within 0.13 meV per atom in nine of ten, but about one magnetic run in fifty ended in another state."}, "notes": ["The hull is built from a list of measured and predicted phases of these elements, in the same method. Most of those were relaxed by a learned potential and then loosely by DFT, which in a few left the potential's cell as it was.", "The formation energy leaves out zero-point energy, which matters with so much hydrogen.", "A label such as H1 counts that element's sites, in the structure's order.", "Our list of phases has no other structure of this formula, so none was compared.", "r²SCAN can make the volume of a compound of divalent Eu 5% too small.", "r²SCAN can choose the wrong magnetic order, or give one to a crystal that really has none."], "caution": "Some of these results are doubtful; see the notes after them.", "structure": {"cell": {"a": 11.404, "b": 4.272, "c": 9.178}, "sites": [["Eu", "4c", 0.1882, 0.25, 0.1133], ["O", "4c", 0.1747, 0.25, 0.6124], ["H", "4c", 0.1196, 0.25, 0.6932], ["H", "4c", 0.1252, 0.25, 0.5263], ["Br", "4c", 0.3836, 0.25, 0.8479], ["Br", "4c", 0.3993, 0.25, 0.3846]], "relaxed_in": "r²SCAN", "before_relaxation": {"source": "a guess, made by putting other elements into another crystal's structure, and relaxing or resizing it with learned potentials", "space_group": "Pnma", "cell": {"a": 11.461, "b": 4.212, "c": 9.256}, "sites": [["Eu", "4c", 0.1889, 0.25, 0.1148], ["O", "4c", 0.1744, 0.25, 0.6089], ["H", "4c", 0.1146, 0.25, 0.6844], ["H", "4c", 0.1317, 0.25, 0.518], ["Br", "4c", 0.3827, 0.25, 0.8465], ["Br", "4c", 0.3994, 0.25, 0.3822]]}}, "values": {"formation_energy_eV_per_atom": -1.718, "energy_above_hull_meV_per_atom": 0, "cohesive_energy_eV_per_atom": 3.78, "band_gap_eV": 1.49, "gap_is_direct": true, "least_direct_gap_eV": 1.49, "density_g_per_cm3": 4.9, "volume_Å3_per_atom": 18.63, "magnetic_order": "ferromagnetic", "kind_of_order_is_decided_in_this_method": false, "net_moment_μB_per_formula_unit": 7.0, "dimensions_of_bonding": 3, "is_polar": false, "nearest_neighbours_Å": {"O–H": 0.97, "Eu–O": 2.65, "H–Br": 2.69}, "neighbours": {"Eu": "2 O at 2.65 Å (108° apart) and 7 Br at 3.14 to 3.46 Å", "O": "2 H at 0.97 Å (104° apart) and 2 Eu at 2.65 Å (Eu–O–Eu 108°)", "H1": "1 O at 0.97 Å, facing 1 Br at 2.72 Å (O–H···Br 122°)", "H2": "1 O at 0.97 Å, facing 2 Br at 2.69 Å (O–H···Br 121°)", "Br1": "3 H (2 at 2.69 and 1 at 2.72 Å) (bonded to other atoms) and 3 Eu (2 at 3.14 and 1 at 3.30 Å)", "Br2": "2 H at 2.77 Å (bonded to other atoms) and 4 Eu (2 at 3.16, 1 at 3.29 and 1 at 3.46 Å)"}, "lowest_mixture_of_other_formulas": [{"formula": "EuBr2·6H2O", "space_group": "P321", "share_of_atoms": 0.583, "formation_energy_eV_per_atom": -1.243, "structure_is_by_analogy": true}, {"formula": "EuBr2", "space_group": "P4/n", "share_of_atoms": 0.417, "formation_energy_eV_per_atom": -2.324, "structure_is_from": "the Materials Project"}], "energy_above_that_mixture_meV_per_atom": -25}, "notes_on_the_results": {"notes": ["DFT reaches this structure both by itself and after a learned potential has taken the relaxation's first steps. No distortion of lower symmetry was looked for, except any that an order of spins or orbitals brings, so the crystal may be unstable against one.", "Through its 2 O and 7 Br, Eu shares faces with 2 Eu, edges with 6 Eu, and corners with 2 Eu.", "The formation energy is relative to distorted bcc Eu (antiferromagnetic in r²SCAN), O₂ molecules, H₂ molecules and solid Br₂.", "The magnetic order is undecided, since the lowest states are too close to rank with confidence.", "The gap depends on the order: in r²SCAN and on the same k-points, another state, with opposed spins and no net moment, has a gap that is 0.14 eV wider.", "The band gap is direct, at Γ. Both edges of the gap belong to the majority spin. The valence bands are as high at a point near k = (0.42, 0.17, 0), to within 0.01 eV. r²SCAN puts europium's filled 4f states too high, so the real gap may be much wider than r²SCAN's. Here k is in the reciprocal axes of the conventional cell."]}, "run_times": {"relaxation_and_ground_state": ["The learned potential PET-OMat, first guess at the structure, which DFT may not use (24 atoms): 18 s on 4 vCPUs (AMD EPYC).", "r²SCAN single point, 9 runs (24 atoms, spin-polarised): from 22 s (24 k-points) to 44 s (16 k-points, light settings) on 4 vCPUs (Intel Xeon), summing to 4.4 min.", "r²SCAN single point, 8 runs (spin-polarised): from 16 s (48 atoms, 12 k-points, light settings) to 50 s (48 atoms, 40 k-points) on 16 vCPUs (Intel Xeon), summing to 3.5 min.", "r²SCAN relaxation, 2 runs (24 atoms, spin-polarised): 22 s (16 k-points, 4 steps) and 53 s (24 k-points, 7 steps) on 16 vCPUs (Intel Xeon).", "r²SCAN single point with band energies, 2 runs (24 atoms, 80 k-points, spin-polarised): 37 s (bands at 14 k-points) and 64 s (bands at 55 k-points) on 16 vCPUs (Intel Xeon).", "Together these used 2.0 vCPU-hours."]}}